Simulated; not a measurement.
{"formula": "Tl3USn2S6", "space_group": "C2/m", "property": "Mössbauer parameters", "of": {"nucleus": "119Sn"}, "method": {"name": "r²SCAN+rVV10", "program": "dft", "known_error": "In our tests its isomer shifts missed 27 measured ones by 0.12 mm/s on average, and its splittings were typically a quarter off, and too large for tin(II)."}, "notes": ["The parameters are for atoms at rest. Velocities are for the γ ray of 23.87 keV. The splitting has the sign of eQVzz, for the excited level's tabulated quadrupole moment Q of −132 mb (Stone, IAEA, INDC(NDS)-0833, 2021).", "The hyperfine field rests on the calculated magnetic order, leaves out its orbital and dipolar parts, and isn't given as a value. At Sb in Pd₂MnSb it was 15% too large (Phys. Rev. C 13, OSTI 7362589).", "The isomer shift is against CaSnO₃ or SnO₂, from the density at the nucleus by a straight line that is fitted to the measured shifts of 27 sites. How well it ranks similar crystals hasn't been tested.", "Spin–orbit coupling is left out, which can move the gradients at and beside Tl, U and Sn. In our tests it moved some heavy elements' by next to nothing, and Bi's in Bi₂Se₃ by over half.", "The gradients are those of the magnetic state, whose order, uneven filling of the orbitals or slight distortion can give a site a gradient or an asymmetry that the structure's symmetry forbids.", "The remaining notes are on the crystal's structure and ground state.", "A partly filled 5f shell has several states in r²SCAN, and a calculation can end in one that is up to 0.1 eV per atom above the lowest, with another gap and another ranking of the magnetic orders.", "The ground state's moments on uranium are the spins alone, without the orbital moments that spin–orbit coupling brings. The real moments on uranium, and their order, may be quite different, or they may vanish.", "r²SCAN puts the filled 5f levels of uranium too high and the empty ones too low, so the real gap may be much wider than r²SCAN's.", "With spin–orbit coupling a gap in r²SCAN+rVV10 is usually too narrow, so it needn't be nearer the real one than the gap without.", "r²SCAN+rVV10 can choose the wrong magnetic order, or give one to a crystal that really has none."], "structure": {"cell": {"a": 7.189, "b": 12.301, "c": 7.562, "beta": 107.83}, "sites": [["Tl", "2a", 0, 0, 0], ["Tl", "4g", 0, 0.3283, 0], ["U", "2d", 0, 0.5, 0.5], ["Sn", "4h", 0, 0.1671, 0.5], ["S", "4i", 0.2658, 0, 0.7113], ["S", "8j", 0.2192, 0.3454, 0.6987]], "relaxed_in": "r²SCAN+rVV10", "starting_structure": "a calculated one from the Alexandria database"}, "values": {"sites": {"Sn": {"isomer_shift_mm_per_s": 3.88, "quadrupole_splitting_mm_per_s": 0.06, "Vzz_1e21_V_per_m2": -0.67, "asymmetry": 0.07, "Vzz_axis": "at 75° to its shortest bond (to S)", "contact_hyperfine_field_T": null}}}, "ground_state": {"method": "r²SCAN+rVV10", "program": "dft", "energy_above_hull_meV_per_atom": 5, "magnetic_order": "antiferromagnetic"}, "notes_on_the_results": {"notes": ["At Sn the calculation gives a contact hyperfine field of size 17.2 T.", "By Löwdin's projections, Sn's valence shell holds 1.89 s and 1.57 p electrons, of which the p orbital along the axis of Vzz holds 0.53 electrons, and the two across it 0.52 each on average. These counts move charge from anions to cations, so they compare only between sites with like neighbours, and to about 0.03 electron. In our tests an imbalance of under 0.2 electron followed the gradient poorly. In a few test crystals an s electron was worth about +3.6 mm/s of shift, and a p electron −0.4."]}, "run_times": {"this_property": ["r²SCAN+rVV10 single point with electric field gradients (24 atoms, 81 k-points, spin-polarised): 35 s on 16 vCPUs (AMD EPYC).", "r²SCAN+rVV10 single point (24 atoms, 81 k-points, spin-polarised): 1.9 min on 16 vCPUs (Intel Xeon).", "Together these used 39 vCPU-minutes."]}}